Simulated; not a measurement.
{"formula": "CdSnBi2", "space_group": "I-42d", "property": "orbital make-up of the electronic states", "method": {"name": "r²SCAN+rVV10, with Löwdin's projections of the states", "program": "our DFT code", "known_error": "In our tests on 61 crystals, our DFT code and VASP agreed within 0.05 eV on a centre and 1 point on a share nine times in ten, but another choice of orbitals often changes a share by 10 to 60% of itself, and typically moves a centre by 0.1 eV, or by 0.3 for an early metal's d and 0.7 for a metal's p."}, "notes": ["Our DFT code projects the states on free atoms' orbitals, made orthogonal by Löwdin's method, and our own script averages over energy, so counts and shares are approximate.", "A shell's centre is the mean energy of the middle 80% of its filled states, over all its element's atoms, and its marks are the means around their 10% and 90% points. Its count includes its share of the bonds, so a formally empty shell has one too.", "In our tests against measurement (in arXiv:1505.05245 and arXiv:2007.11150), r²SCAN put the d states of Zn and Cd 1.6 to 3.2 eV too high.", "Energies are from the Fermi level, and states are counted down to −17 eV. A shell may have gaps between its marks, so its centre is a mean and needn't be a level. Weight in a distant band can pull a mark far out, and the centre too.", "Densities of states are of both spins, and are converged to about 5%, except beside narrow peaks and in dips. Those at the Fermi level are averaged over about 0.1 eV, so beside a steep edge they take in its tail.", "The rest of the states lies in shells that aren't named, such as most elements' outer s, or in no orbital, as between the atoms. Most metals' empty p shells aren't projected on, so their neighbours' counts and shares take in part of that weight.", "These states are calculated without spin–orbit coupling, which would split Bi 6p and Sn 5p."], "caution": "The crystal's structure or ground state is in some doubt; see the notes after the results.", "values": {"filled_shells": {"Cd 4d": {"electrons_per_atom": 10.0, "centre_eV": -9.04, "lower_mark_eV": -9.2, "upper_mark_eV": -8.9}, "Sn 5s": {"electrons_per_atom": 1.5, "centre_eV": -7.59, "lower_mark_eV": -11.7, "upper_mark_eV": -5.7}, "Sn 5p": {"electrons_per_atom": 2.4, "centre_eV": null, "lower_mark_eV": null, "upper_mark_eV": -1.4}, "Bi 6s": {"electrons_per_atom": 1.8, "centre_eV": -11.12, "lower_mark_eV": -11.9, "upper_mark_eV": -6.6}, "Bi 6p": {"electrons_per_atom": 3.7, "centre_eV": -2.42, "lower_mark_eV": -5.7, "upper_mark_eV": -0.8}}, "states_at_the_fermi_level_per_eV_per_atom": 0.041, "mean_states_per_eV_per_atom_in_ranges_from_the_fermi_level": {"−1.5 to 0 eV": 0.43, "−0.3 to 0 eV": 0.086, "0 to 0.3 eV": 0.044, "0 to 1.5 eV": 0.35}, "shares_at_the_fermi_level_percent": {"Bi 6p": 76, "Sn 5p": 8, "Sn 5s": 5, "Bi 6s": 2, "Cd 4d": 1, "the rest": 8}, "states_at_the_fermi_level_per_eV_per_atom_of_its_element": {"Cd 4d": 0.002, "Sn 5s": 0.007, "Sn 5p": 0.014, "Bi 6s": 0.002, "Bi 6p": 0.062}}, "structure": {"cell": {"a": 6.724, "c": 13.279}, "sites": [["Cd", "4a", 0, 0, 0], ["Sn", "4b", 0, 0, 0.5], ["Bi", "8d", 0.2459, 0.25, 0.125]], "relaxed_in": "r²SCAN+rVV10", "starting_structure": "a calculated one from the Alexandria database"}, "ground_state": {"method": "r²SCAN+rVV10", "program": "our DFT code", "energy_above_hull_meV_per_atom": 82, "magnetic_order": "none"}, "notes_on_the_results": {"notes": ["Part of Sn 5p lies far down, among the s bands, which pull its lower mark down to −10.3 eV, and can pull its centre too, which comes out at −3.30 eV, so neither is given as a value.", "Within 1.5 eV of the Fermi level the density of states, per eV and atom and averaged over about 0.1 eV, is highest (0.71) at +1.15 eV. Within 1.5 eV of the Fermi level it is lowest (0.021) at +0.05 eV.", "The remaining notes are on the crystal's structure and ground state.", "The ground state's bands, in r²SCAN+rVV10, touch or overlap only slightly, and that functional can close a real gap.", "Spin–orbit coupling takes the ground state's density of states at the Fermi level from 0.04 to 0.12 per eV per atom."]}, "run_times": {"this_property": ["Our DFT code, r²SCAN+rVV10 single point with density of states (8 atoms, 6×6×6 k-mesh, 11×11×11 k-mesh for the density of states): 34 s on 16 vCPUs (AMD EPYC)."]}}